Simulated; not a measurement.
{"formula": "SbAsO3", "space_group": "P2_1/c", "property": "band gap under pressure", "method": {"name": "r²SCAN+rVV10, from cells of slightly less and more volume with the shape and atoms relaxed, at 0 K", "program": "dft", "known_error": "In our tests of r²SCAN on nine mostly stiff crystals without moments, the gap's dE/d ln V was on average 1.0 eV from the measured one and its dE/dP 7 meV per GPa, though a soft crystal's error per GPa can be many times that."}, "notes": ["Its molecules, chains or layers are only weakly bound to one another, so the modulus, and any slope per GPa, is rough.", "The slopes leave out spin–orbit coupling, which can change them.", "The remaining notes are on the crystal's structure and ground state.", "The gap in r²SCAN+rVV10 is typically 20 to 30% too narrow, by our tests."], "values": {"gap_slope_with_pressure_meV_per_GPa": -94.5, "gap_slope_with_log_volume_eV": 2.3, "least_direct_gap_slope_with_log_volume_eV": 2.31, "hydrostatic_bulk_modulus_GPa": 24.3}, "structure": {"cell": {"a": 4.553, "b": 13, "c": 6.735, "beta": 127.26}, "sites": [["Sb", "4e", 0.1846, 0.1444, 0.1772], ["As", "4e", 0.2801, 0.094, 0.7442], ["O", "4e", 0.0162, 0.5935, 0.6658], ["O", "4e", 0.1369, 0.2102, 0.5687], ["O", "4e", 0.3452, 0.6396, 0.4526]], "relaxed_in": "r²SCAN+rVV10", "starting_structure": "a measured one from the Crystallography Open Database"}, "ground_state": {"method": "r²SCAN+rVV10", "program": "dft", "energy_above_hull_meV_per_atom": 0, "band_gap_eV": 3.78, "band_gap_with_spin_orbit_eV": 3.75, "magnetic_order": "none"}, "notes_on_the_results": {"notes": ["With 2% less and more volume (steps of 0.02 in ln V), and the shape and atoms relaxed, the pressure changes by +0.53 and −0.45 GPa, which is a bulk modulus of 24.3 GPa. Each 1% of volume changes a by 0.28%, b by 0.38% and c by 0.31%, and the angles too.", "The r²SCAN+rVV10 gap changes by −46 meV when squeezed and by +46 meV when stretched, so dE/d ln V is 2.30 eV and dE/dP is −94.5 meV per GPa.", "The least direct gap changes by −47 meV when squeezed and by +46 meV when stretched, so its dE/d ln V is 2.31 eV and its dE/dP is −95.0 meV per GPa."]}, "run_times": {"this_property": ["r²SCAN+rVV10 relaxation in a fixed cell, 7 runs (20 atoms, 112 k-points): from 11 s (1 step) to 38 s (6 steps) on 16 vCPUs (AMD EPYC), summing to 3.0 min.", "r²SCAN+rVV10 single point with band energies, 3 runs (20 atoms, 30 k-points, bands at 33 k-points): 8 to 10 s each on 16 vCPUs (AMD EPYC), summing to 28 s.", "Together these used 56 vCPU-minutes."]}}